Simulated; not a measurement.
{"formula": "Bi2O3", "space_group": "P31c", "property": "infrared spectrum", "method": {"name": "r²SCAN, from the harmonic vibrations at Γ and the Born charges", "program": "dft", "known_error": "In our tests of r²SCAN on 200 measured infrared and Raman lines of 41 crystals, half of the frequencies were within 1.6% and nine in ten within 7%, soft ones worst, but no intensity was compared with a measurement."}, "notes": ["By symmetry, the optical modes are 9A1 + 19E, seen in both Raman and infrared spectra; and 10A2, seen in neither.", "Only a few kinds of bond are examined in naming a mode's motion, so it may also stretch others.", "The lines are at their harmonic, transverse frequencies. Stability away from Γ wasn't calculated. Intensities are areas, averaged over directions and for a mole of the formula as it's written. A relative one has the largest as 100, and is null where symmetry forbids the line. Brackets give the direction of the field that is absorbed. Only the main shares of the kinetic energy are given.", "r²SCAN can greatly overstate the polar distortion of a salt of Pb or Bi, and the frequencies and the static permittivity may then be well off.", "The values leave out spin–orbit coupling.", "The remaining notes are on the crystal's structure and ground state.", "With spin–orbit coupling a gap in r²SCAN is usually too narrow, so it needn't be nearer the real one than the gap without."], "caution": "Some of these results are doubtful; see the notes after them.", "structure": {"cell": {"a": 7.803, "c": 6.087}, "sites": [["Bi", "2b", "1/3", "2/3", 0], ["Bi", "6c", 0.1435, 0.3413, 0.4979], ["O", "6c", 0.0807, 0.4922, 0.8005], ["O", "6c", 0.116, 0.867, 0.1173]], "relaxed_in": "r²SCAN", "starting_structure": "a calculated one from the Materials Project"}, "values": {"infrared_active_lines": 28, "strongest_line_cm-1": 215, "its_intensity_km_per_mol": 1128, "total_intensity_km_per_mol": 5478, "highest_polar_longitudinal_frequency_cm-1": 612, "lines": [{"frequency_cm-1": 17, "symmetry": "A2", "relative_intensity": null, "raman_active": false, "kinetic_energy": "Bi 89%"}, {"frequency_cm-1": 57, "symmetry": "E (⊥ c)", "relative_intensity": 2, "raman_active": true, "kinetic_energy": "Bi 93%"}, {"frequency_cm-1": 64, "symmetry": "E (⊥ c)", "relative_intensity": 3, "raman_active": true, "kinetic_energy": "Bi 96%"}, {"frequency_cm-1": 70, "symmetry": "E (⊥ c)", "relative_intensity": 1, "raman_active": true, "kinetic_energy": "Bi 95%"}, {"frequency_cm-1": 79, "symmetry": "E (⊥ c)", "relative_intensity": 6, "raman_active": true, "kinetic_energy": "Bi 86%"}, {"frequency_cm-1": 85, "symmetry": "A1 (∥ c)", "relative_intensity": 5, "raman_active": true, "kinetic_energy": "Bi 97%"}, {"frequency_cm-1": 89, "symmetry": "A2", "relative_intensity": null, "raman_active": false, "kinetic_energy": "Bi 89%"}, {"frequency_cm-1": 102, "symmetry": "A2", "relative_intensity": null, "raman_active": false, "kinetic_energy": "Bi 81%, O 19%"}, {"frequency_cm-1": 108, "symmetry": "E (⊥ c)", "relative_intensity": 0, "raman_active": true, "kinetic_energy": "Bi 87%"}, {"frequency_cm-1": 110, "symmetry": "E (⊥ c)", "relative_intensity": 24, "raman_active": true, "kinetic_energy": "Bi 74%, O 26%"}, {"frequency_cm-1": 113, "symmetry": "A1 (∥ c)", "relative_intensity": 14, "raman_active": true, "kinetic_energy": "Bi 89%"}, {"frequency_cm-1": 133, "symmetry": "A2", "relative_intensity": null, "raman_active": false, "kinetic_energy": "Bi 94%"}, {"frequency_cm-1": 138, "symmetry": "A1 (∥ c)", "relative_intensity": 2, "raman_active": true, "kinetic_energy": "Bi 86%"}, {"frequency_cm-1": 139, "symmetry": "E (⊥ c)", "relative_intensity": 0, "raman_active": true, "kinetic_energy": "Bi 88%"}, {"frequency_cm-1": 159, "symmetry": "E (⊥ c)", "relative_intensity": 64, "raman_active": true, "kinetic_energy": "O 78%, Bi 22%"}, {"frequency_cm-1": 169, "symmetry": "E (⊥ c)", "relative_intensity": 3, "raman_active": true, "kinetic_energy": "O 78%, Bi 22%"}, {"frequency_cm-1": 210, "symmetry": "E (⊥ c)", "relative_intensity": 53, "raman_active": true, "kinetic_energy": "O 85%, Bi 15%"}, {"frequency_cm-1": 215, "symmetry": "A1 (∥ c)", "relative_intensity": 100, "raman_active": true, "kinetic_energy": "O 87%", "motion": "stretches Bi–O"}, {"frequency_cm-1": 240, "symmetry": "A2", "relative_intensity": null, "raman_active": false, "kinetic_energy": "O 86%"}, {"frequency_cm-1": 244, "symmetry": "A1 (∥ c)", "relative_intensity": 2, "raman_active": true, "kinetic_energy": "O 83%, Bi 17%"}, {"frequency_cm-1": 244, "symmetry": "A2", "relative_intensity": null, "raman_active": false, "kinetic_energy": "O 76%, Bi 24%"}, {"frequency_cm-1": 254, "symmetry": "E (⊥ c)", "relative_intensity": 0, "raman_active": true, "kinetic_energy": "O 92%"}, {"frequency_cm-1": 284, "symmetry": "E (⊥ c)", "relative_intensity": 22, "raman_active": true, "kinetic_energy": "O 97%", "motion": "stretches Bi–O"}, {"frequency_cm-1": 297, "symmetry": "E (⊥ c)", "relative_intensity": 1, "raman_active": true, "kinetic_energy": "O 97%"}, {"frequency_cm-1": 326, "symmetry": "E (⊥ c)", "relative_intensity": 8, "raman_active": true, "kinetic_energy": "O 99%", "motion": "stretches Bi–O"}, {"frequency_cm-1": 338, "symmetry": "A2", "relative_intensity": null, "raman_active": false, "kinetic_energy": "O 100%"}, {"frequency_cm-1": 348, "symmetry": "E (⊥ c)", "relative_intensity": 4, "raman_active": true, "kinetic_energy": "O 97%", "motion": "stretches Bi–O"}, {"frequency_cm-1": 348, "symmetry": "A1 (∥ c)", "relative_intensity": 7, "raman_active": true, "kinetic_energy": "O 98%", "motion": "stretches Bi–O"}, {"frequency_cm-1": 383, "symmetry": "A1 (∥ c)", "relative_intensity": 8, "raman_active": true, "kinetic_energy": "O 99%"}, {"frequency_cm-1": 441, "symmetry": "E (⊥ c)", "relative_intensity": 97, "raman_active": true, "kinetic_energy": "O 96%", "motion": "stretches Bi–O"}, {"frequency_cm-1": 457, "symmetry": "A2", "relative_intensity": null, "raman_active": false, "kinetic_energy": "O 99%", "motion": "stretches Bi–O"}, {"frequency_cm-1": 461, "symmetry": "E (⊥ c)", "relative_intensity": 1, "raman_active": true, "kinetic_energy": "O 97%", "motion": "stretches Bi–O"}, {"frequency_cm-1": 463, "symmetry": "A1 (∥ c)", "relative_intensity": 2, "raman_active": true, "kinetic_energy": "O 98%", "motion": "stretches Bi–O"}, {"frequency_cm-1": 480, "symmetry": "A2", "relative_intensity": null, "raman_active": false, "kinetic_energy": "O 96%", "motion": "stretches Bi–O"}, {"frequency_cm-1": 508, "symmetry": "A1 (∥ c)", "relative_intensity": 18, "raman_active": true, "kinetic_energy": "O 96%", "motion": "stretches Bi–O"}, {"frequency_cm-1": 543, "symmetry": "E (⊥ c)", "relative_intensity": 2, "raman_active": true, "kinetic_energy": "O 96%", "motion": "stretches Bi–O"}, {"frequency_cm-1": 560, "symmetry": "A2", "relative_intensity": null, "raman_active": false, "kinetic_energy": "O 97%", "motion": "stretches Bi–O"}, {"frequency_cm-1": 566, "symmetry": "E (⊥ c)", "relative_intensity": 34, "raman_active": true, "kinetic_energy": "O 97%", "motion": "stretches Bi–O"}]}, "ground_state": {"method": "r²SCAN", "program": "dft", "energy_above_hull_meV_per_atom": 35, "magnetic_order": "none"}, "notes_on_the_results": {"notes": ["The second strongest line, at 441 cm⁻¹, is 97% as strong as the strongest, so a small error could make them change places.", "The Born charges, as means over directions and each element's atoms, are 4.30 for Bi and −2.86 for O. A line's dipole needn't follow from the mean Born charges, since their principal values run from 2.89 to 5.19 for Bi and from −3.91 to −1.71 for O.", "The lowest vibration at Γ, at 17 cm⁻¹, is too near zero to tell whether the crystal would distort.", "The remaining notes are on the crystal's structure and ground state.", "The crystal lies 35 meV per atom above another structure of this formula, a measured one (COD 1526458) in space group P2_1/c.", "Without spin–orbit coupling, a wide gap in r²SCAN of an oxide of Bi is typically within about 10% of the measured edge of absorption."]}, "run_times": {"this_property": ["r²SCAN DFPT Γ-point phonons, permittivity and Born charges with their ground state (20 atoms, 80 k-points, further k-points of its own for the field's response): 1.9 min on 16 vCPUs (AMD EPYC)."]}}